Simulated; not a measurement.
{"layers_of": "EtCp", "formula": "C7H9", "series": "Only the coverage changes.", "abbreviations": {"EtCp": "ethylcyclopentadienyl, C7H9"}, "face": "Rh(211)", "about": "Part of a network of reactions for the thermal atomic layer deposition of Rh on itself. The slab was cut from the crystal at rev-vdW-DF2's lattice (a = 3.811 Å), and is 8.4 Å thick, with its lowest 50% of atoms held. It has (111) terraces three atoms wide, between (100) steps. In rev-vdW-DF2's tests of this slab with Cl, CO and an adatom, a finer k-mesh than the energies' moved an energy of adsorption by up to 0.02 eV (1.3%), a wider cell (where the site was the same) by 0.006 eV (0.4%), and more held layers by 0.03 eV (1.7%), where the percentages are of those energies' mean size. The clean slab has no moment in rev-vdW-DF2, but r²SCAN+rVV10 has a magnetic state that is 2 meV an atom lower, which isn't used.", "method": "Plane-wave PAW DFT in our DFT code. rev-vdW-DF2 made the structures and vibrations, from starts that learned potentials proposed, and r²SCAN+rVV10, optB88-vdW and RPBE are single points on those structures. optB88-vdW is close kin to rev-vdW-DF2, so their agreement shows little. RPBE has no dispersion, so it binds large fragments too weakly, to the slab and to each other. A star marks what is adsorbed. Energies are electronic, with no zero-point energy unless they say so. PET-MAD ran with D3 dispersion. The slab is Rh72, with its lowest 36 atoms held, in a cell of 1.07 nm² by 27.5 Å, with a dipole correction. Its k-mesh is 2×2 shifted for structures and 3×3 for energies, which are extrapolated from a Gaussian smearing of 0.2 eV. Each energy had a search for lower electronic states. rev-vdW-DF2's also tested for a magnet, and the other methods have spin only where it found one. Each layer is the lowest that was found with every copy whole and touching the slab, and with no atom of the slab over about 1.8 Å from its site. It has to repeat with the cell, so an order that doesn't fit is missed. Copies may not come within bonding distance, of about 1.25 single bonds, except by metal, Si or B atoms, or as bare P. Nothing here tests a layer against breaking up, or against a compound of the film. The cell holds only a few copies, and some counts can't pack evenly in it. So where the binding jumps, and by how much, depends on the cell as well as on the ligand. ", "known_errors": ["Against 9 binding energies of H, O and small molecules on Ru, Rh and Ir, derived from measurements, the mean absolute error was 0.33 eV (29% of the mean size) in rev-vdW-DF2, 0.49 (43%) in r²SCAN+rVV10, 0.33 (29%) in optB88-vdW and 0.29 (25%) in RPBE. In rev-vdW-DF2, all of them were too strong. RPBE's error is mostly that of NH₃ and two alkanes, which it binds too weakly or not at all. In rev-vdW-DF2, 7 differences between them of over 0.2 eV (0.61 on average) were 25% off, and 100% had the right sign. So rev-vdW-DF2 missed our pass mark (0.2 eV and 25%, with differences under 50% off and 85% right in sign). Trends between faces are barely tested. No measured case had a halogen, a precursor or a large ligand, or was on Mo or a compound.", "Against the 7 densest layers seen in vacuum on Ru and Rh, the mean absolute error was 0.10 of a layer (17% of the mean size) in rev-vdW-DF2, 0.14 (23%) in r²SCAN+rVV10, 0.10 (17%) in optB88-vdW and 0.08 (14%) in RPBE. Ours end where one more molecule binds by under 30 kT, partly at assumed temperatures, and Cl's and Br's were 56% and 31% too dense in rev-vdW-DF2, though slow sticking may limit the measured ones. Against 2 measured falls of binding with coverage on Ru, the mean absolute error was 0.18 eV (41% of the mean size) in rev-vdW-DF2, 0.15 (34%) in r²SCAN+rVV10, 0.18 (40%) in optB88-vdW and 0.07 (16%) in RPBE. So rev-vdW-DF2 met our pass mark (20% in the layers, and 0.2 eV and 50% in the falls). No measured case was of a large ligand, or on Mo or a compound.", "For 42 random fragments and faces, a search twice as long from another seed differed by 0.010 eV a copy on average over 216 counts (4% of their mean change with coverage), and 0.24 at worst, where no atom of the slab had moved by over 0.8 Å. Where one had, it was 0.037 eV a copy on average over 69 counts (11% of their mean change with coverage), and 0.23 at worst.", "In 54 random cases with no spin in the narrower cells, VASP's r²SCAN+rVV10 gave the changes in a copy's mean energy with coverage within 0.011 eV of this program's on average (2.4% of their mean size), and 0.05 eV at worst."], "search": "At each count the learned potential PET-MAD began 48 to 128 relaxations, of ordered and random arrangements and of changes to the lowest. Another learned potential also ranked the lowest, with short anneals. DFT relaxed up to 5 of each count, and a lower one may exist.", "reaction": "7 CH4(g) → (EtCp)* + 9.5 H2(g)", "how_to_read": "A further copy's energy is the mean for those added since the row before. Structures have z from the clean slab's highest atom, and leave out H. Distances between copies leave out H.", "clean_face_in_rev-vdW-DF2": {"sides_Å": [[10.44, 0.0], [-2.09, 10.23]], "repeats_of_its_smallest_cell": 6, "work_function_eV": 5.15, "highest_atoms_Å": "Rh 5.91 0.85 -2.24; Rh 5.91 9.37 -2.24; Rh 3.82 2.55 -2.24; Rh 8.00 7.67 -2.24; Rh -0.35 5.96 -2.24; Rh 1.74 4.26 -2.24; Rh 0.00 8.52 -1.37; Rh 2.08 6.82 -1.37; Rh 0.00 0.00 -1.37; Rh 4.17 5.11 -1.37; Rh 6.26 3.41 -1.37; Rh 8.35 1.70 -1.37; Rh 2.43 9.36 -0.72; Rh 4.51 7.66 -0.72; Rh 2.43 0.84 -0.72; Rh 6.60 5.95 -0.72; Rh 8.69 4.25 -0.72; Rh 0.34 2.55 -0.72; Rh 4.83 1.66 0.00; Rh 6.92 -0.05 0.00; Rh 2.75 3.36 0.00; Rh 6.92 8.48 0.00; Rh -1.43 6.77 0.00; Rh 0.66 5.07 0.00"}, "layers": [{"copies": 1, "per_nm²": 0.9, "each_further_copy_eV": {"rev-vdW-DF2": 4.4, "r²SCAN+rVV10": 4.97, "optB88-vdW": 4.45, "RPBE": 6.85, "range": "2.45 eV, 47% of their mean size (0.57 eV without RPBE)", "signs": "agree"}, "in_rev-vdW-DF2": {"copies_by_their_bonds": {"C to 1 Rh (×5)": 1}, "bonds_to_the_slab_Å": {"C–Rh": "2.17 to 2.20"}, "mean_bader_charge_e": -0.13, "work_function_eV": 4.29, "largest_move_of_a_slab_atom_Å": 0.14, "structure_Å": "C 4.76 3.09 2.89; C 3.69 4.18 2.88; C 2.41 3.84 2.15; C 1.89 2.53 1.85; C 0.44 2.63 1.58; C 0.08 4.04 1.86; C 1.27 4.77 2.13"}}, {"copies": 2, "per_nm²": 1.9, "each_further_copy_eV": {"rev-vdW-DF2": 4.52, "r²SCAN+rVV10": 5.1, "optB88-vdW": 4.53, "RPBE": 7.1, "range": "2.58 eV, 49% of their mean size (0.58 eV without RPBE)", "signs": "agree"}, "mean_of_all_copies_eV": {"rev-vdW-DF2": 4.46, "r²SCAN+rVV10": 5.03, "optB88-vdW": 4.49, "RPBE": 6.98}, "in_rev-vdW-DF2": {"copies_by_their_bonds": {"C to 1 Rh (×5)": 2}, "bonds_to_the_slab_Å": {"C–Rh": "2.15 to 2.21"}, "to_the_nearest_other_copy_Å": "4.07", "mean_bader_charge_e": -0.21, "work_function_eV": 3.79, "largest_move_of_a_slab_atom_Å": 0.15, "structure_Å": "C 4.68 2.89 3.00; C 3.68 4.05 2.95; C 2.42 3.79 2.17; C 1.84 2.51 1.85; C 0.39 2.66 1.58; C 0.09 4.08 1.87; C 1.31 4.77 2.14; C 8.84 7.99 3.01; C 7.86 9.16 2.94; C 6.59 8.90 2.17; C 6.01 7.62 1.85; C 4.57 7.77 1.58; C 4.26 9.19 1.87; C 5.49 9.88 2.14"}}, {"copies": 3, "per_nm²": 2.8, "each_further_copy_eV": {"rev-vdW-DF2": 5.48, "r²SCAN+rVV10": 6.06, "optB88-vdW": 5.44, "RPBE": 8.82, "range": "3.38 eV, 52% of their mean size (0.62 eV without RPBE)", "signs": "agree"}, "mean_of_all_copies_eV": {"rev-vdW-DF2": 4.8, "r²SCAN+rVV10": 5.38, "optB88-vdW": 4.81, "RPBE": 7.59}, "in_rev-vdW-DF2": {"copies_by_their_bonds": {"C to 1 Rh (×5)": 3}, "bonds_to_the_slab_Å": {"C–Rh": "2.09 to 2.32"}, "to_the_nearest_other_copy_Å": "3.20 to 3.21", "mean_bader_charge_e": -0.26, "work_function_eV": 3.76, "largest_move_of_a_slab_atom_Å": 0.24, "structure_Å": "C 0.63 8.71 3.65; C 0.70 8.74 2.12; C 1.89 9.52 1.63; C 3.22 8.98 1.65; C 4.18 10.05 1.96; C 3.41 11.28 2.11; C 2.02 10.97 1.91; C 4.82 5.29 3.65; C 4.87 5.32 2.12; C 6.07 6.10 1.63; C 7.40 5.57 1.64; C 8.36 6.64 1.96; C 7.58 7.86 2.11; C 6.20 7.55 1.91; C -1.44 1.87 3.65; C -1.38 1.90 2.12; C -0.19 2.69 1.63; C 1.14 2.16 1.64; C 2.10 3.23 1.96; C 1.32 4.46 2.11; C -0.07 4.14 1.91"}}, {"copies": 4, "per_nm²": 3.7, "each_further_copy_eV": {"rev-vdW-DF2": 7.37, "r²SCAN+rVV10": 8.1, "optB88-vdW": 7.33, "RPBE": 10.16, "range": "2.83 eV, 34% of their mean size (0.77 eV without RPBE)", "signs": "agree"}, "mean_of_all_copies_eV": {"rev-vdW-DF2": 5.44, "r²SCAN+rVV10": 6.06, "optB88-vdW": 5.44, "RPBE": 8.23}, "in_rev-vdW-DF2": {"copies_by_their_bonds": {"C to 1 Rh (×3)": 1, "C to 1 Rh (×5)": 1, "C to 1 Rh (×4)": 1, "C to 1 Rh (×4); C to 2 Rh; H to 1 Rh": 1}, "bonds_to_the_slab_Å": {"C–Rh": "2.08 to 2.41", "H–Rh": "1.85"}, "to_the_nearest_other_copy_Å": "3.10 to 3.27", "mean_bader_charge_e": -0.27, "work_function_eV": 3.6, "largest_move_of_a_slab_atom_Å": 0.25, "structure_Å": "C 2.56 1.75 5.31; C 2.31 2.93 4.37; C 3.35 3.12 3.31; C 3.32 4.15 2.29; C 4.52 4.04 1.52; C 5.23 2.84 1.98; C 4.50 2.36 3.13; C 8.84 4.98 4.45; C 8.85 5.98 3.28; C 9.16 5.30 1.96; C 8.13 4.38 1.46; C 8.69 3.09 1.20; C 10.13 3.14 1.41; C 10.43 4.52 1.85; C 7.18 10.71 5.12; C 7.41 11.07 3.64; C 6.66 10.13 2.75; C 7.09 8.82 2.41; C 5.96 8.06 1.95; C 4.81 8.98 1.94; C 5.28 10.26 2.42; C 1.84 7.57 3.52; C 1.91 7.38 1.99; C 1.37 8.57 1.23; C -0.08 8.57 0.83; C -0.56 9.96 1.03; C 0.53 10.77 1.48; C 1.72 9.93 1.56"}}, {"copies": 5, "per_nm²": 4.7, "each_further_copy_eV": {"rev-vdW-DF2": 9.97, "r²SCAN+rVV10": 10.84, "optB88-vdW": 9.82, "RPBE": 12.53, "range": "2.71 eV, 25% of their mean size (1.02 eV without RPBE)", "signs": "agree"}, "mean_of_all_copies_eV": {"rev-vdW-DF2": 6.35, "r²SCAN+rVV10": 7.01, "optB88-vdW": 6.31, "RPBE": 9.09}, "in_rev-vdW-DF2": {"copies_by_their_bonds": {"C to 2 Rh; H to 1 Rh": 1, "C to 1 Rh (×5)": 1, "C to 1 Rh": 1, "C to 1 Rh (×3)": 1, "C to 1 Rh (×4); C to 2 Rh": 1}, "bonds_to_the_slab_Å": {"C–Rh": "2.08 to 2.50", "H–Rh": "1.87"}, "to_the_nearest_other_copy_Å": "2.81 to 3.04", "mean_bader_charge_e": -0.26, "work_function_eV": 3.9, "largest_move_of_a_slab_atom_Å": 0.18, "structure_Å": "C 2.39 1.88 6.45; C 2.43 0.98 5.21; C 3.19 1.58 4.07; C 2.76 1.74 2.78; C 3.78 2.47 1.98; C 4.86 2.71 2.99; C 4.51 2.17 4.18; C 9.64 3.61 3.89; C 9.76 3.47 2.36; C 8.67 4.20 1.61; C 7.48 3.59 1.09; C 6.40 4.60 1.07; C 6.95 5.82 1.55; C 8.38 5.62 1.86; C 4.67 8.54 6.65; C 3.59 9.13 5.73; C 4.14 9.74 4.47; C 3.64 9.62 3.20; C 4.39 10.49 2.28; C 5.36 11.16 3.15; C 5.22 10.70 4.43; C 3.96 5.48 4.96; C 4.63 5.95 3.67; C 3.67 6.08 2.51; C 2.43 5.46 2.50; C 1.55 6.11 1.56; C 2.33 7.20 0.93; C 3.69 7.11 1.48; C 8.12 8.94 4.58; C 7.41 8.29 3.39; C 8.07 8.68 2.10; C 7.78 9.91 1.45; C 8.96 10.35 0.67; C 10.01 9.29 0.84; C 9.40 8.22 1.67"}}], "denser_layers": "The search stopped once further copies bound over 3.5 eV more weakly than a lone one on PET-MAD. Beyond 4 in the cell further copies bind over 3.5 eV more weakly than a lone one in rev-vdW-DF2, so those rows are forced packings. A real layer may saturate well before that.", "whether_the_methods_agree_on_further_copies": {"margin_eV": 0.05, "on_each_member's_sign": {"agree": 5, "disagree": 0}, "on_each_pair's_order": {"agree": 10, "disagree": 0}}, "run_times": ["a search for a fragment's layers with the learned potential PET-MAD (168 atoms): 3,573 s on 16 vCPUs (AMD EPYC).", "anneals by molecular dynamics, and relaxations with a learned potential, and not DFT, 5 runs (88 to 152 atoms): 102 to 134 s each on one shared H100.", "relaxations with a learned potential, and not DFT, 5 runs (88 to 152 atoms): 2 to 3 s each on one shared H100.", "rev-vdW-DF2 relaxation of a slab in our DFT code, 22 runs (72 to 152 atoms): 34 to 421 s each on 16 vCPUs (AMD EPYC).", "rev-vdW-DF2 single point on a slab in our DFT code, with a search for lower electronic states, 7 runs (72 to 152 atoms): 21 to 611 s each on 16 vCPUs (AMD EPYC).", "r²SCAN+rVV10 single point on a slab in our DFT code, with a search for lower electronic states, 6 runs (72 to 152 atoms): 139 to 274 s each on 16 vCPUs (AMD EPYC).", "optB88-vdW single point on a slab in our DFT code, with a search for lower electronic states, 6 runs (72 to 152 atoms): 38 to 116 s each on 16 vCPUs (AMD EPYC).", "RPBE single point on a slab in our DFT code, with a search for lower electronic states, 6 runs (72 to 152 atoms): 29 to 83 s each on 16 vCPUs (AMD EPYC)."]}